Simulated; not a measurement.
{"formula": "ScZrCo2Al", "space_group": "Imm2", "property": "magnetic moments under pressure", "method": {"name": "r²SCAN, from cells of slightly less and more volume with the shape and atoms relaxed, at 0 K", "program": "dft", "known_error": "In our tests of r²SCAN on three strongly magnetic metals, the net moment's fall with pressure was within 12% of the measured one in two of them, but three times too small in YFe₂, and in 29 crystals whose d ln m/d ln V was 1 or more, another meta-GGA found no magnetic order in half, and typically differed by a factor of two in the rest."}, "notes": ["The remaining notes are on the crystal's structure and ground state.", "r²SCAN puts the magnetic metals Cr, Fe and Co too low in energy beside many of their compounds, so one that has been made can seem unstable, most of all where that element is among its competing phases.", "r²SCAN can give a metal moments that are too large, or that the real one lacks, and can choose the wrong order."], "caution": "The crystal's structure or ground state is in some doubt; see the notes after the results.", "structure": {"cell": {"a": 4.129, "b": 5.146, "c": 7.513}, "sites": [["Sc", "2a", 0, 0, 0], ["Zr", "2a", 0, 0, 0.4185], ["Co", "4d", 0, 0.2831, 0.7079], ["Al", "2b", 0, 0.5, 0.2075]], "relaxed_in": "r²SCAN", "starting_structure": "a calculated one from the Open Quantum Materials Database"}, "values": {"log_moment_slope_with_log_volume": 3.47, "hydrostatic_bulk_modulus_GPa": 128}, "ground_state": {"method": "r²SCAN", "program": "dft", "energy_above_hull_meV_per_atom": 70, "magnetic_order": "antiferromagnetic", "kind_of_order_is_decided_in_this_method": false}, "notes_on_the_results": {"notes": ["With 2% less and more volume (steps of 0.02 in ln V), and the shape and atoms relaxed, in the same magnetic order, the pressure changes by +2.66 and −2.45 GPa, which is a bulk modulus of 128 GPa. Each 1% of volume changes a by 0.34%, b by 0.27% and c by 0.39%.", "The integral of the spin density's size, which is 0.43 μB per atom, changes by −6.80% when squeezed and by +7.09% when stretched, so d ln m/d ln V is 3.47.", "The remaining notes are on the crystal's structure and ground state.", "The magnetic order is undecided, since the lowest states are too close to rank with confidence."]}, "run_times": {"this_property": ["r²SCAN relaxation in a fixed cell, 9 runs (10 atoms, 576 k-points, spin-polarised): from 32 s (1 step) to 66 s (4 steps) on 16 vCPUs (AMD EPYC), summing to 6.8 min."]}}